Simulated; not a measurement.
{"formula": "Ti7In5", "space_group": "C2/m", "property": "plasma frequency and Fermi velocity", "method": {"name": "r²SCAN", "program": "The DFT code and BoltzTraP2 26.3.1", "known_error": "In our tests on 28 metals, its plasma frequencies missed the measured ones by 13% in the median and were mostly too high, most of all in the magnets Fe and FeSn, at 1.7 and 2.6 times the measured."}, "notes": ["BoltzTraP2 interpolated the bands from 2960 irreducible k-points. The sums over the Fermi surface are at 300 K, without spin–orbit coupling. The plasma frequency is Drude's, unscreened. All electrons are taken to have one mean free path λ, which isn't calculated. Correlations that make electrons heavier are left out.", "These are the figures of the magnetic order that is given, and can change much with that order.", "The remaining notes are on the crystal's structure and ground state.", "r²SCAN can give a metal moments that are too large, or that the real one lacks, and can choose the wrong order."], "caution": "The crystal's structure or ground state is in some doubt; see the notes after the results.", "structure": {"cell": {"a": 13.224, "b": 4.041, "c": 9.744, "beta": 117.65}, "sites": [["Ti", "2a", 0, 0, 0], ["Ti", "4i", 0.0807, 0, 0.7389], ["Ti", "4i", 0.1592, 0, 0.4829], ["Ti", "4i", 0.4147, 0, 0.7509], ["In", "2d", 0, 0.5, 0.5], ["In", "4i", 0.2494, 0, 0.264], ["In", "4i", 0.3417, 0, 0.0093]], "relaxed_in": "r²SCAN", "starting_structure": "a calculated one from the Alexandria database"}, "values": {"plasma_frequency_eV": 1.29, "rms_fermi_velocity_1e5_m_per_s": 1.28, "resistivity_times_mean_free_path_1e-16_ohm_m2": 40.9, "lowest_plasma_frequency_eV": 1.05, "highest_plasma_frequency_eV": 1.47, "resistivity_times_mean_free_path_along_best_axis_1e-16_ohm_m2": 31.5, "resistivity_times_mean_free_path_along_worst_axis_1e-16_ohm_m2": 58.3}, "ground_state": {"method": "r²SCAN", "program": "dft", "energy_above_hull_meV_per_atom": 97, "magnetic_order": "antiferromagnetic", "kind_of_order_is_decided_in_this_method": false}, "notes_on_the_results": {"notes": ["The plasma frequency is 1.47 eV along b, 1.32 at 16° from a and 1.05 at 16° from the normal to the ab plane, with a root mean square of 1.29. On their own k-mesh, these sums have 0.75 states per eV and atom at the Fermi level.", "The resistivity times λ is 31.5 × 10⁻¹⁶ Ω m² along b, 41.0 at 16° from a and 58.3 at 16° from the normal to the ab plane, with a harmonic mean of 40.9.", "The remaining notes are on the crystal's structure and ground state.", "The magnetic order is undecided, since the lowest states are too close to rank with confidence."]}, "run_times": {"this_property": ["r²SCAN single point with band energies, 16 runs (24 atoms, 288 k-points, spin-polarised): from 76 s (bands at 60 k-points) to 4.8 min (bands at 320 k-points) on 16 vCPUs, summing to 48 min.", "BoltzTraP2, band interpolation and Boltzmann transport, 5 runs (24 atoms): from 4 s (34 bands, 60 irreducible k-points) to 67 s (34 bands, 2,960 irreducible k-points) on 4 vCPUs (AMD EPYC), summing to 92 s.", "Together these used 13 vCPU-hours."]}}